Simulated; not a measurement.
{"formula": "BaCu2Se2", "space_group": "I4/mmm", "property": "lattice thermal conductivity", "of": {"temperature_K": 300}, "method": {"name": "the phonons' Boltzmann equation with three-phonon, four-phonon and isotope scattering, and wave-like tunnelling between branches, on forces from r²SCAN", "program": "The DFT code, phono3py 4.13 and FourPhonon 1.3, with our own scripts for the force constants", "known_error": "In our tests near 300 K, some in PBEsol, crystals that were too anharmonic for this method or had imaginary modes came out at 0.3 to 4 times the measured value."}, "notes": ["Wavevectors q are in the reciprocal axes of the conventional cell.", "The remaining notes are on the crystal's structure and ground state.", "A real form can lie above another if it is made at high pressure or temperature. DFT can also misrank two forms, as r²SCAN puts rutile above anatase, and hcp Co above bcc.", "r²SCAN puts Cu's and Ag's filled d levels too high, so such a compound's gap is typically 0.6 to 1.1 eV too narrow, and can close."], "caution": "Some of these results are doubtful; see the notes after them.", "values": {"conductivity_W_per_m_K": null}, "structure": {"cell": {"a": 4.038, "c": 13.185}, "sites": [["Ba", "2a", 0, 0, 0], ["Cu", "4d", 0, 0.5, 0.25], ["Se", "4e", 0, 0, 0.3621]], "relaxed_in": "r²SCAN", "starting_structure": "a measured one from the Crystallography Open Database"}, "ground_state": {"method": "r²SCAN", "program": "dft", "energy_above_hull_meV_per_atom": 28, "magnetic_order": "none"}, "notes_on_the_results": {"notes": ["The conductivity isn't settled, since at 300 K the calculated widths of its phonons are on average 29.9% of their frequencies, counting none as over 100%, and we trust this perturbation theory only up to 8%. Without four-phonon scattering, whose calculated rates are unsure once they are so high, the mean width would be 13.4%. The fitted force constants give no imaginary phonon.", "The solution itself came to 0.42 W/(m K), as a mean over directions. That and the figures below may be far off, and count as no values. In our tests, crystals that were too anharmonic mostly came out at 0.4 to 0.9 times their measured conductivities, but CuI at 4 times. The force constants were fitted to the forces in 102 randomly displaced supercells, with Born charges found by perturbation theory with r²SCAN.", "By direction, the solution came to 0.45 W/(m K) in the plane of a and b, and 0.34 along c.", "The heat capacity is 1.88 MJ/(m³ K). In displacements as large as classical thermal motion's, the cubic forces are 29% of the harmonic ones. The strongest bonds set that figure, which says little of a loosely held atom. Over all the modes, most of which carry little heat, the phonons' widths are on average 29.9% of their frequencies, and would be 13.4% without four-phonon scattering. Four-phonon collisions make 52% of the scattering of those that carry the heat.", "Half of the heat is carried by phonons below 42 cm⁻¹, and nine tenths below 112, in a spectrum that reaches 184. Half is carried by free paths of over 1.2 nm, in modes that hold 1.8% of the heat capacity. Half is carried by phonons that are faster than 1.6 km/s, and half by those that live longer than 0.84 ps. These medians follow whichever modes still carry the heat, so more scattering can raise them.", "By frequency, in steps of 20 cm⁻¹ from zero, the shares of the heat are 20, 27, 13, 13, 11, 7, 3 and 4%, with 2% above 160. By branch, counted from the lowest at each wavevector, the first 6 carry 9, 21, 27, 5, 4 and 3%, and the other 9 together 30%.", "These are the 8 modes with the largest shares of the heat on this mesh of 2,890 wavevectors, each with its number of equivalent wavevectors, its frequency, speed and lifetime, and their joint share: branch 3 at q = (0, 0, 1/5), ×2, 20 cm⁻¹, 3.9 km/s, 29 ps, 9.3%; branch 3 at q = (1/17, 0, 0), ×4, 20 cm⁻¹, 4.1 km/s, 11 ps, 7.3%; branch 3 at q = (1/17, 0, 1/5), ×8, 26 cm⁻¹, 3.5 km/s, 2.0 ps, 1.8%; branch 3 at q = (1/17, 1/17, 0), ×4, 25 cm⁻¹, 3.5 km/s, 4.2 ps, 1.8%; branch 2 at q = (2/17, 1/17, 1/5), ×16, 24 cm⁻¹, 2.5 km/s, 2.7 ps, 1.7%; branch 2 at q = (1/17, 1/17, 1/5), ×8, 19 cm⁻¹, 2.4 km/s, 4.9 ps, 1.7%; branch 2 at q = (1/17, 0, 1/5), ×8, 15 cm⁻¹, 2.1 km/s, 5.0 ps, 1.5%; branch 2 at q = (2/17, 1/17, 0), ×8, 23 cm⁻¹, 2.8 km/s, 3.0 ps, 1.3%. The modes nearest Γ also stand for the longer waves that the mesh misses, so their shares, and those of the lowest frequencies, depend on the mesh. The four-phonon rates are sampled at random, so the lifetime and share of a mode that is scattered mostly that way can be far off.", "It would be 118% higher without four-phonon scattering, the same with one isotope of each element, and the same by relaxation times, which treat every collision as resisting the flow. The rise without four-phonon scattering is more than those collisions' share suggests, partly since it rests on modes with little other scattering, which are sampled coarsely. Tunnelling between modes gives 43% of it, or 0.18 W/(m K), which is left out of the shares of the heat above. Our own correction for the longest sound waves, which phono3py's mesh samples poorly, gives 7% of the conductivity. In grains of 100 nm, whose walls scatter every phonon, it is 0.39 W/(m K), or 93% as much. Of the heat in those grains, tunnelling aside, half is carried below 52 cm⁻¹ and nine tenths below 121, and the lowest three branches carry 53%. With the bulk crystal's tunnelling, the conductivity within such a grain is 0.43 W/(m K) along a, 0.43 along b and 0.29 along c. Tunnelling isn't calculated again for the mean values without four-phonon scattering, with one isotope of each element and in grains, but is held at 0.18 W/(m K).", "By the fitted force constants, the lowest optical mode at Γ is 45 cm⁻¹, moving the atoms mostly perpendicular to c, with 68% of its kinetic energy on Cu and 32% on Se; and the lowest mode of the waves that double the cell, at the zone-boundary point q = (0, 0, 1), is 28 cm⁻¹, moving the atoms mostly perpendicular to c, with 41% of its kinetic energy on Cu, 30% on Ba and 29% on Se. Under 40 cm⁻¹ the fit can be off by tens of cm⁻¹, and can hide a weak instability.", "At 300 K its phonons are strongly damped. Heat then also shifts their frequencies, which is left out, and can change the value by a third or more.", "A separate calculation of its harmonic spectrum, by frozen waves, found no imaginary mode at its own wavevectors.", "The remaining notes are on the crystal's structure and ground state.", "Another structure of this formula, a measured one (COD 1521194) in space group Pnma, lies 27 meV per atom below the crystal."]}, "run_times": {"this_property": ["Drawing of randomly displaced supercells: 1 s on 4 vCPUs (AMD EPYC).", "r²SCAN single point, 102 runs: from 19 s (20 atoms, 12 k-points) to 50 s (30 atoms, 12 k-points) on 4 vCPUs (AMD EPYC), summing to 54 min.", "r²SCAN single point, 4 runs (30 atoms): from 24 s (3×3×3 k-mesh) to 37 s (36 k-points) on 16 vCPUs (AMD EPYC), summing to 2.0 min.", "r²SCAN DFPT permittivity and Born charges with their ground state (5 atoms, 400 k-points, 2,025-point k-mesh for the density and further k-points of its own for the field's response): 53 s on 16 vCPUs (AMD EPYC).", "phono3py and FourPhonon, phonon Boltzmann transport with three-phonon scattering and randomly sampled four-phonon processes, after a fit of force constants to given forces (5 atoms, 2,890 three-phonon q-points): 3.2 min on 16 vCPUs (AMD EPYC).", "Together these used 5.2 vCPU-hours."]}}